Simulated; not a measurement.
{"formula": "K7Ta(SO4)6", "space_group": "R-3", "property": "orbital make-up of the electronic states", "method": {"name": "r²SCAN, with Löwdin's projections of the states", "program": "our DFT code", "known_error": "In our tests on 61 crystals, our DFT code and VASP agreed within 0.05 eV on a centre and 1 point on a share nine times in ten, but another choice of orbitals often changes a share by 10 to 60% of itself, and typically moves a centre by 0.1 eV, or by 0.3 for an early metal's d and 0.7 for a metal's p."}, "notes": ["Our DFT code projects the states on free atoms' orbitals, made orthogonal by Löwdin's method, and our own script averages over energy, so counts and shares are approximate.", "A shell's centre is the mean energy of the middle 80% of its filled states, over all its element's atoms, and its marks are the means around their 10% and 90% points. Its count includes its share of the bonds, so a formally empty shell has one too.", "What a shell has below the lowest energy that is counted, as in the 2s bands of N, O and F, is left out, so its count can be short.", "Energies are from the valence-band top, and states are counted down to −12 eV, or −17 for K 3p. A shell may have gaps between its marks, so its centre is a mean and needn't be a level. Weight in a distant band can pull a mark far out, and the centre too.", "The shares of the highest filled and the lowest empty state are means over any states that are degenerate with them. Those within 0.3 eV can differ, since a flatter band nearby can outweigh that state.", "The rest of the states lies in shells that aren't named, such as most elements' outer s, or in no orbital, as between the atoms. Most metals' empty p shells aren't projected on, so their neighbours' counts and shares take in part of that weight.", "These states are calculated without spin–orbit coupling, which would split Ta 5d.", "The remaining notes are on the crystal's structure and ground state.", "In a wide-gap oxide of Ti, V, Nb, Ta, Mo or W, the gap in r²SCAN is typically 0 to 15% below the measured edge of absorption, by our tests.", "With spin–orbit coupling a gap in r²SCAN is usually too narrow, so it needn't be nearer the real one than the gap without."], "values": {"filled_shells": {"K 3p": {"electrons_per_atom": 6.0, "centre_eV": -10.73, "lower_mark_eV": -10.9, "upper_mark_eV": -10.6}, "Ta 5d": {"electrons_per_atom": 2.4, "centre_eV": -4.96, "lower_mark_eV": -9.5, "upper_mark_eV": -1.2}, "S 3p": {"electrons_per_atom": 1.2, "centre_eV": -5.73, "lower_mark_eV": -7.8, "upper_mark_eV": -3.3}, "O 2p": {"electrons_per_atom": 4.9, "centre_eV": -2.61, "lower_mark_eV": -6.6, "upper_mark_eV": -0.2}}, "shares_within_0.3_eV_of_the_valence_band_top_percent": {"O 2p": 99, "the rest": 1}, "shares_within_0.3_eV_of_the_conduction_band_bottom_percent": {"Ta 5d": 69, "O 2p": 21, "S 3p": 3, "the rest": 7}, "shares_of_the_highest_filled_state_percent": {"O 2p": 99, "the rest": 1}, "shares_of_the_lowest_empty_state_percent": {"Ta 5d": 69, "O 2p": 20, "S 3p": 3, "the rest": 8}}, "structure": {"cell": {"a": 15.257, "c": 9.233}, "sites": [["K", "3a", 0, 0, 0], ["K", "18f", 0.0639, 0.2834, 0.1149], ["Ta", "3b", 0, 0, 0.5], ["S", "18f", 0.0335, 0.1914, 0.7243], ["O", "18f", -0.0109, 0.1528, 0.8671], ["O", "18f", -0.0044, 0.7385, 0.3352], ["O", "18f", 0.0153, 0.9028, 0.3779], ["O", "18f", 0.1028, 0.5784, 0.389]], "relaxed_in": "r²SCAN", "starting_structure": "a measured one from the Crystallography Open Database"}, "ground_state": {"method": "r²SCAN", "program": "our DFT code", "energy_above_hull_meV_per_atom": 0, "magnetic_order": "none"}, "notes_on_the_results": {"notes": ["The highest energy at which K 3p holds most of the states is −10.60 eV, and the next band begins 0.95 eV above that."]}, "run_times": {"this_property": ["Our DFT code, r²SCAN single point with density of states (38 atoms, 4×4×4 k-mesh, 8×8×8 k-mesh for the density of states): 83 s on 16 vCPUs (AMD EPYC)."]}}